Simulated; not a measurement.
{"formula": "Pt2O3F2", "space_group": "P-1", "property": "electric field gradients and quadrupole couplings", "method": {"name": "r²SCAN", "program": "dft", "known_error": "In our tests on 74 crystals, none a known magnet or with a U, 83 quadrupole couplings lay typically 10% from the measured ones, but small ones can be far off, and in four salts with nearly degenerate d orbitals Fe's Mössbauer splittings were mostly 1.6 to 3 times too large."}, "notes": ["The gradients are for atoms at rest. Vzz is the tensor's principal value of largest size. A coupling is the size of eQVzz/h, for the isotope's tabulated quadrupole moment Q (Stone, IAEA, INDC(NDS)-0833, 2021). A site's number counts its element's sites in the structure's order.", "Spin–orbit coupling is left out, which can move the gradients at and beside Pt. In our tests it moved some heavy elements' by next to nothing, and Bi's in Bi₂Se₃ by over half.", "The gradients are those of the magnetic state, whose order, uneven filling of the orbitals or slight distortion can give a site a gradient or an asymmetry that the structure's symmetry forbids. Where it makes a site's atoms differ, the largest is given. An NQR line leaves out the hyperfine field of that order, which would split it.", "The remaining notes are on the crystal's structure and ground state.", "Without a U, r²SCAN can turn an insulating oxide or halide with moments into a metal.", "r²SCAN can give a metal moments that are too large, or that the real one lacks, and can choose the wrong order."], "caution": "Some of these results are doubtful; see the notes after them.", "structure": {"cell": {"a": 4.627, "b": 5.489, "c": 6.726, "alpha": 79.12, "beta": 70.67, "gamma": 89.03}, "sites": [["Pt", "2i", 0.091, 0.2189, 0.3027], ["Pt", "2i", 0.3935, 0.3028, 0.7019], ["O", "2i", 0.0004, 0.5542, 0.1948], ["O", "2i", 0.1938, 0.8607, 0.3996], ["O", "2i", 0.4084, 0.3565, 0.3987], ["F", "2i", 0.189, 0.9527, 0.8068], ["F", "2i", 0.4188, 0.2537, 0.0019]], "relaxed_in": "r²SCAN", "starting_structure": "a calculated one from the Open Quantum Materials Database"}, "values": {"sites": {"Pt1": {"Vzz_1e21_V_per_m2": null}, "Pt2": {"Vzz_1e21_V_per_m2": null}, "O1": {"Vzz_1e21_V_per_m2": -18.0, "asymmetry": 0.7, "Vzz_axis": "at 90° to its shortest bond (to Pt)", "isotope": "17O", "quadrupole_coupling_size_MHz": 11.1, "highest_NQR_line_MHz": 3.09}, "O2": {"Vzz_1e21_V_per_m2": -17.6, "asymmetry": 0.41, "Vzz_axis": "at 85° to its shortest bond (to Pt)", "isotope": "17O", "quadrupole_coupling_size_MHz": 10.9, "highest_NQR_line_MHz": 3.17}, "O3": {"Vzz_1e21_V_per_m2": -18.3, "asymmetry": 0.18, "Vzz_axis": "at 80° to its shortest bond (to Pt)", "isotope": "17O", "quadrupole_coupling_size_MHz": 11.3, "highest_NQR_line_MHz": 3.38}, "F1": {"Vzz_1e21_V_per_m2": 20.4, "asymmetry": 0.6}, "F2": {"Vzz_1e21_V_per_m2": 20.9, "asymmetry": 0.45}}}, "ground_state": {"method": "r²SCAN", "program": "dft", "energy_above_hull_meV_per_atom": 79, "magnetic_order": "ferromagnetic", "kind_of_order_is_decided_in_this_method": false}, "notes_on_the_results": {"notes": ["In 10²¹ V/m², Vzz comes out as −20.6 (asymmetry 0.34) at Pt1 and −29.5 (asymmetry 0.23) at Pt2. That isn't given as a value, since it's what is left of large parts that cancel, on which our codes have disagreed.", "By Löwdin's projections, O1's p orbital along the axis of Vzz holds 1.87 electrons, and the two across it 1.46 each on average; O2's p orbital along the axis of Vzz holds 1.89 electrons, and the two across it 1.50 each on average; O3's p orbital along the axis of Vzz holds 1.86 electrons, and the two across it 1.47 each on average. These counts move charge from anions to cations, so they compare only between sites with like neighbours, and to about 0.03 electron. In our tests such counts followed large changes of a gradient, but not always those of about 10%.", "At F1 and F2, a coarser mesh of k-points may change the gradient by up to a quarter, or by 0.04 × 10²¹ V/m² where it is small.", "The remaining notes are on the crystal's structure and ground state.", "The magnetic order is undecided, since the lowest states are too close to rank with confidence.", "Spin–orbit coupling takes the ground state's density of states at the Fermi level from 0.30 to 0.16 per eV per atom.", "The moments vanish in a run with spin–orbit coupling, so the magnetic order that is given may exist only without it."]}, "run_times": {"this_property": ["r²SCAN single point with electric field gradients, 2 runs (14 atoms, spin-polarised): 79 s (630 k-points) and 2.7 min (1,296 k-points) on 16 vCPUs (AMD EPYC).", "r²SCAN single point (14 atoms, 630 k-points, spin-polarised): 91 s on 16 vCPUs (AMD EPYC).", "Together these used 89 vCPU-minutes."]}}